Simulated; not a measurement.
{"formula": "Sc2ZrZnN", "space_group": "P4/mmm", "property": "surface energy and work function", "of": {"face": "(1 0 1)", "termination": "half a plane of ScZr, with ScZnN at 1.56 Å beneath it as cut"}, "method": {"name": "r²SCAN on a slab", "program": "dft", "known_error": "In our r²SCAN tests, work functions were 0.2 eV too low on average and up to 0.7 (37 faces of 16 crystals), and five elements' mean surface energies within 21% of measurement; compounds' are untested."}, "notes": ["The surface stress is rough: in our test on one face of a metal, it went from 0.8 to 1.9 N/m with the mesh and the thickness.", "The cut leaves half of one plane on each side, and a face that ends in a whole plane can have very different values.", "The cut breaks 22.1 Sc–Zr (3.12 Å), 14.7 Sc–Zn (3.12 Å), 7.4 Sc–Sc (3.09 Å), 7.4 Zr–Zn (3.09 Å), 3.7 Sc–N (2.18 Å) and 3.7 Zr–N (2.23 Å) bonds per nm², for the two new faces together.", "The slab is bare and stoichiometric. A learned potential (PET-OMat) chose its cut and starting positions, from which r²SCAN relaxed it. A reconstruction may have been missed, and no other thickness was tried."], "structure": {"cell": {"a": 4.364, "c": 4.453}, "sites": [["Sc", "2e", 0, 0.5, 0.5], ["Zr", "1a", 0, 0, 0], ["Zn", "1c", 0.5, 0.5, 0], ["N", "1b", 0, 0, 0.5]], "relaxed_in": "r²SCAN", "starting_structure": "a calculated one from the Alexandria database", "slab": {"atoms": 50, "thickness_A": 15.6, "surface_cell": {"a": 6.23, "b": 8.73, "gamma": 90.0}}}, "values": {"surface_energy_J_per_m2": 2.12, "work_function_eV": 2.69, "tensile_surface_stress_averaged_over_directions_N_per_m": 2.2, "outer_atoms_move_out_from_slab_middle_A": {"Zr": -0.53, "Sc": -0.44}}, "ground_state": {"method": "r²SCAN", "program": "dft", "energy_above_hull_meV_per_atom": 28, "magnetic_order": "none"}, "notes_on_the_results": {"notes": ["Another cut of this face gives 2.09 J/m², as the mean of its two sides."]}, "run_times": {"this_property": ["The learned potential PET-OMat, first guess at the structure, which DFT may not use (5 atoms): 8 s on 4 vCPUs (AMD EPYC).", "The learned potential PET-OMat, screening and relaxations of candidate slabs, 3 runs (at most 112 atoms): from 37 s (1 face) to 3.6 min (12 faces) on 16 vCPUs, summing to 4.9 min.", "r²SCAN relaxation in a fixed cell, 4 runs (cell with vacuum): from 31 s (20 atoms, 81 k-points, 5 steps) to 92 s (25 atoms, 54 k-points, 6 steps) on 16 vCPUs, summing to 4.3 min.", "r²SCAN single point, 5 runs: from 25 s (10 atoms, 1,323 k-points) to 93 s (25 atoms, 117 k-points, cell with vacuum) on 16 vCPUs, summing to 5.3 min.", "r²SCAN single point, 3 runs (5 atoms): from 17 s (2,535 k-points) to 39 s (2,457 k-points) on 4 vCPUs (Intel Xeon), summing to 82 s.", "Together these used 4.0 vCPU-hours.", "These runs were for 4 cuts of its faces together."]}}